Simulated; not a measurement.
{"formula": "AlS", "space_group": "R-3m", "property": "orbital make-up of the electronic states", "method": {"name": "r²SCAN+rVV10, with Löwdin's projections of the states", "program": "our DFT code", "known_error": "In our tests on 61 crystals, our DFT code and VASP agreed within 0.05 eV on a centre and 1 point on a share nine times in ten, but another choice of orbitals often changes a share by 10 to 60% of itself, and typically moves a centre by 0.1 eV, or by 0.3 for an early metal's d and 0.7 for a metal's p."}, "notes": ["Our DFT code projects the states on free atoms' orbitals, made orthogonal by Löwdin's method, and our own script averages over energy, so counts and shares are approximate.", "A shell's centre is the mean energy of the middle 80% of its filled states, over all its element's atoms, and its marks are the means around their 10% and 90% points. Its count includes its share of the bonds, so a formally empty shell has one too.", "Energies are from the valence-band top, and states are counted down to −17 eV. A shell may have gaps between its marks, so its centre is a mean and needn't be a level. Weight in a distant band can pull a mark far out, and the centre too.", "The shares of the highest filled and the lowest empty state are means over any states that are degenerate with them. Those within 0.3 eV can differ, since a flatter band nearby can outweigh that state.", "The rest of the states lies in shells that aren't named, such as most elements' outer s, or in no orbital, as between the atoms.", "The remaining notes are on the crystal's structure and ground state.", "The gap in r²SCAN+rVV10 is typically 20 to 30% too narrow, by our tests."], "caution": "The crystal's structure or ground state is in some doubt; see the notes after the results.", "structure": {"cell": {"a": 3.574, "c": 23.762}, "sites": [["Al", "6c", 0, 0, 0.0544], ["S", "6c", 0, 0, 0.235]], "relaxed_in": "r²SCAN+rVV10", "starting_structure": "a calculated one from the Alexandria database"}, "values": {"filled_shells": {"Al 3p": {"electrons_per_atom": 1.7, "centre_eV": null, "lower_mark_eV": null, "upper_mark_eV": -0.8}, "S 3p": {"electrons_per_atom": 4.7, "centre_eV": -3.52, "lower_mark_eV": -6.0, "upper_mark_eV": -1.5}}, "shares_within_0.3_eV_of_the_valence_band_top_percent": {"S 3p": 64, "Al 3p": 23, "the rest": 12}, "shares_within_0.3_eV_of_the_conduction_band_bottom_percent": {"Al 3p": 59, "S 3p": 21, "the rest": 21}, "shares_of_the_highest_filled_state_percent": {"S 3p": 70, "Al 3p": 19, "the rest": 11}, "shares_of_the_lowest_empty_state_percent": {"Al 3p": 60, "S 3p": 20, "the rest": 21}}, "ground_state": {"method": "r²SCAN+rVV10", "program": "our DFT code", "energy_above_hull_meV_per_atom": 48, "magnetic_order": "none"}, "notes_on_the_results": {"notes": ["Part of Al 3p lies far down, among the s bands, which pull its lower mark down to −13.5 eV, and can pull its centre too, which comes out at −5.01 eV, so neither is given as a value.", "The remaining notes are on the crystal's structure and ground state.", "Another structure of this formula, one built by analogy with a form of GaS, in space group P6_3/mmc, lies 8 meV per atom below the crystal."]}, "run_times": {"this_property": ["Our DFT code, r²SCAN+rVV10 single point with density of states (4 atoms, 8×8×8 k-mesh, 18×18×18 k-mesh for the density of states): 7 s on 16 vCPUs (AMD EPYC)."]}}